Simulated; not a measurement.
{"property": "migration barrier, by several methods", "host": "GeO2", "host_structure": "rutile", "defect": "interstitial Cu", "charge": 2, "unpaired_electrons": 1, "definition": "The highest point of the lowest path that was found on which the guest can travel without end in at least one direction, counted from the defect's lowest form (a form is a relaxed local minimum), at a fixed charge and spin. As for diffusion in equilibrium, the path needn't pass through that form, though a guest that starts there has to get out of it first. The guest may take a host atom's site while that atom stays beside it (within 3.3 Å for the lowest form, unless the path has a lower one, and about 4.7 Å on the way, or 0.3 Å more in the larger cell). It leaves out the energy to form the defect, and any trapping at others. That path is r²SCAN's, for travel along [0 0 1]. A rough first look in r²SCAN tried the charges +2, +1 and 0, and set aside 0, for which it had no lowest form that held its carriers. This one was taken as the lowest of the rest over part of the gap. It needn't be the stable one at a given Fermi level.", "in_every_method": "The structures are r²SCAN's, in fixed supercells on the host's r²SCAN lattice, and the other methods' values are at those. A method shares the doubts of those that it builds on. There is no zero-point, thermal or spin–orbit term, and the two functionals have no added dispersion term. The number of unpaired electrons is held. A charged cell has a uniform background, and no correction, which would nearly cancel in a barrier.", "check_against_measurements": "The only measured barriers of interstitials in oxides were of H, Li and He in TiO₂, SnO₂ and In₂O₃. The methods agreed far better with each other than with those. The search can miss a lower form or path, which no later method would mend, and a measured barrier can include trapping or be along a harder direction.", "methods": [{"method": "r²SCAN", "program": "dft", "how": "Plane-wave PAW DFT, on the host's r²SCAN lattice, with the supercell fixed and all atoms free. Forms were relaxed from many starts and joined by climbing-image elastic bands, in r²SCAN at 420 eV, in 96 sites with one mean-value k-point. The search then went on from its low forms and hops in 288 sites with one mean-value k-point. In all it took 72 relaxations and 43 bands in r²SCAN. r²SCAN's barrier is from single points on the deciding structures, at 520 eV with 2×2×2 k-points. Those runs were made earlier, and aren't among the times below.", "known_error": "It missed 5 measured barriers in oxides by 0.42 eV on average (at worst 1.16 too low).", "barrier_eV": 0.4}, {"method": "HSE06", "program": "dft", "how": "r²SCAN's value, plus the change from r²SCAN to HSE06 in self-consistent single points, in 96 sites at 520 eV with one mean-value k-point.", "known_error": "It missed 5 measured barriers in oxides by 0.44 eV on average (at worst 1.17 too low).", "barrier_eV": 0.39}, {"method": "RPA+ on r²SCAN's orbitals", "program": "dft", "how": "r²SCAN's value, plus the change from r²SCAN to exact exchange with random-phase correlation and a local short-range correction, evaluated once on r²SCAN's orbitals. That is for the whole cell of 96 sites at 500 eV, without the cores' correlation, at the one k-point (½, ½, 0).", "known_error": "It missed 5 measured barriers in oxides by 0.47 eV on average (at worst 1.16 too low). Another k-point moved its change by up to 0.24 eV in a test with a small gap, and by 0.03 or less in four others.", "barrier_eV": 0.35, "each_run_with_its_scf": ["42.6 minutes on 32 vCPUs, with 35 GiB", "41.9 minutes on 32 vCPUs, with 35 GiB"]}, {"method": "RPA+ on HSE06's orbitals", "program": "dft", "how": "HSE06's value, plus the change from HSE06 to exact exchange with random-phase correlation and a local short-range correction, evaluated once on HSE06's orbitals. That is for the whole cell of 96 sites at 500 eV, without the cores' correlation, at the one k-point (½, ½, 0).", "known_error": "It missed 5 measured barriers in oxides by 0.47 eV on average (at worst 1.16 too low). Other k-points moved its change by up to 0.05 eV in five hops in Si and Ge.", "barrier_eV": 0.37, "each_run_with_its_scf": ["45.3 minutes on 60 vCPUs, with 50 GiB", "63.9 minutes on 60 vCPUs, with 50 GiB"]}, {"method": "CCSD(T) embedded in RPA+", "program": "dft", "how": "The value in RPA+ on HSE06's orbitals, plus the change when coupled cluster with singles, doubles and perturbative triples replaces it for 49 electrons on and around 1 Cu and 4 O, in the same cell and at the same k-point. It keeps about 8 to 11 virtual natural orbitals for each occupied one, with an MP2 correction for more. The rest of the crystal stays in RPA+.", "known_error": "It missed 5 measured barriers in oxides by 0.46 eV on average (at worst 1.13 too low). A larger region or more virtual orbitals moved it by up to 0.03 eV in five simple closed-shell hops.", "barrier_eV": 0.36, "each_run_with_its_scf_and_rpa": ["108.4 minutes on 60 vCPUs, with 63 GiB", "111.3 minutes on 60 vCPUs, with 73 GiB"]}], "warnings_in_those_runs": {"correlation_precision": "With these settings, the correlated method runs partly below double precision."}, "structures": {"about": "r²SCAN's places in the smaller cell, in Å, of the atoms near the change, at the minimum and then at the saddle, where like atoms are paired by nearness. The saddle needn't lie beside the minimum, so the arrows needn't show a single hop, and an atom's periodic image may be nearer to the guest than the place that is shown. A star marks CCSD(T)'s region.", "unit_cell_ang": [[4.41, 0.0, 0.0], [0.0, 4.41, 0.0], [0.0, 0.0, 2.87]], "supercell_ang": [[0.0, 8.821, 5.74], [8.821, 0.0, -5.74], [0.0, 8.821, -5.74]], "atoms": ["Cu* 0.00 0.00 0.00 → 0.00 0.00 0.72", "O* 1.53 -0.95 0.00 → 1.48 -0.93 0.05", "O* -1.53 0.95 0.00 → -1.48 0.93 0.05", "O* 0.84 1.36 1.37 → 0.93 1.48 1.38", "O* -0.84 -1.36 1.37 → -0.93 -1.48 1.38", "O 0.84 1.36 -1.37 → 0.83 1.35 -1.37", "O -0.84 -1.36 -1.37 → -0.83 -1.36 -1.37", "Ge -0.05 -2.48 0.00 → -0.04 -2.46 -0.04", "Ge 0.05 2.48 0.00 → 0.04 2.45 -0.04", "Ge 2.35 -0.01 1.46 → 2.46 -0.04 1.47", "Ge -2.35 0.01 1.46 → -2.46 0.04 1.47", "O -1.36 0.84 2.83 → -1.35 0.82 2.81", "O 1.36 -0.84 2.83 → 1.36 -0.83 2.81", "Ge 2.35 -0.01 -1.46 → 2.24 0.00 -1.44", "Ge -2.35 0.01 -1.46 → -2.24 -0.01 -1.44", "Ge 0.00 -2.19 2.87 → 0.00 -2.25 2.87", "Ge 0.00 2.19 2.87 → 0.00 2.24 2.87", "O 3.10 0.87 0.00 → 3.11 0.85 0.00", "O -3.10 -0.87 0.00 → -3.11 -0.86 0.00", "O 1.36 -0.84 -2.84 → 1.34 -0.85 -2.85", "O -1.36 0.84 -2.84 → -1.34 0.84 -2.85"]}, "run_times": ["r²SCAN single point, in the DFT code, 2 runs (97 atoms): 16 to 18 s each on 16 vCPUs (AMD EPYC).", "HSE06 single point, in the DFT code, 2 runs (97 atoms): 96 to 131 s each on 16 vCPUs (AMD EPYC).", "RPA+ single point on r²SCAN's orbitals, in the DFT code, 2 runs (97 atoms): 2,516 to 2,561 s each on 32 vCPUs (AMD EPYC).", "RPA+ single point on HSE06's orbitals, in the DFT code, 2 runs (97 atoms): 2,718 to 3,835 s each on 60 vCPUs (Intel Xeon).", "CCSD(T) within RPA+ single point on HSE06's orbitals, in the DFT code, 2 runs (97 atoms): 6,504 to 6,682 s each on 60 vCPUs (Intel Xeon)."]}